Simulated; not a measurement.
{"formula": "C10H9CuN2O8", "space_group": "P-1", "property": "Bader charges", "method": {"name": "r²SCAN+rVV10, with Bader's analysis of the density", "program": "our DFT code", "known_error": "In our tests on over 100 crystals, our DFT code's and VASP's mean charges of an element differed by 0.01 e in the median, and by about 0.3 e at most, in perchlorates, where our DFT code's match a calculation with all the electrons."}, "notes": ["Sites are numbered by element in the order of the structure's list, and are given only where an element's atoms differ by 0.05 e or more.", "A Bader charge is not an oxidation state: in a salt it's usually smaller, and in an alloy it also counts how the atoms share the space.", "Our own script averages the atoms' charges, and gives any maximum of the density on a bond between two like atoms of a non-metal or metalloid to those atoms.", "The remaining notes are on the crystal's structure and ground state.", "r²SCAN binds monovalent Cu in oxides too weakly against divalent Cu and the metal, by about 0.1 eV for each Cu atom in our test against measurement. So it makes Cu₂O unstable against CuO and Cu, though the real one is stable.", "r²SCAN+rVV10 puts Cu's and Ag's filled d levels too high, so such a compound's gap is typically 0.6 to 1.1 eV too narrow, and can close."], "structure": {"cell": {"a": 6.457, "b": 9.542, "c": 9.343, "alpha": 96.79, "beta": 107.1, "gamma": 94.92}, "sites": [["N", "2i", 0.028, 0.1634, 0.2014], ["N", "2i", 0.1561, 0.9327, 0.8683], ["H", "2i", 0.0461, 0.3365, 0.8813], ["H", "2i", -0.0087, 0.2658, 0.1988], ["H", "2i", 0.0044, 0.2064, 0.517], ["H", "2i", 0.172, 0.6145, 0.4935], ["H", "2i", 0.2698, 0.571, 0.7902], ["H", "2i", 0.2704, 0.5688, 0.9555], ["H", "2i", 0.3336, 0.7382, 0.5998], ["H", "2i", 0.3272, 0.3854, 0.3432], ["H", "2i", 0.393, 0.9818, 0.6269], ["Cu", "2i", 0.423, 0.8678, 0.9546], ["C", "2i", 0.0765, 0.8844, 0.1874], ["C", "2i", 0.0972, 0.7396, 0.1762], ["C", "2i", 0.1359, 0.071, 0.8771], ["C", "2i", 0.2301, 0.1346, 0.268], ["C", "2i", 0.2598, 0.9853, 0.2599], ["C", "2i", 0.2984, 0.6965, 0.2385], ["C", "2i", 0.3009, 0.2568, 0.6343], ["C", "2i", 0.3064, 0.5399, 0.227], ["C", "2i", 0.4642, 0.9407, 0.3197], ["C", "2i", 0.4845, 0.7965, 0.3093], ["O", "2i", 0.1381, 0.1572, 0.5587], ["O", "2i", 0.1778, 0.7019, 0.5599], ["O", "2i", 0.2356, 0.6256, 0.8725], ["O", "2i", 0.2798, 0.3828, 0.6572], ["O", "2i", 0.2983, 0.1663, 0.9416], ["O", "2i", 0.2984, 0.4667, 0.1088], ["O", "2i", 0.3024, 0.4905, 0.3518], ["O", "2i", 0.3824, 0.2342, 0.334]], "relaxed_in": "r²SCAN+rVV10", "starting_structure": "a measured one from the Crystallography Open Database"}, "values": {"mean_charges_e": {"N": -0.86, "H": 0.51, "Cu": 0.69, "C": 0.63, "O": -1.23}, "charges_of_unlike_sites_e": {"N1": -0.89, "N2": -0.83, "H1": 0.14, "H2": 0.53, "H3": 0.66, "H4": 0.62, "H5": 0.62, "H6": 0.63, "H7": 0.64, "H8": 0.66, "H9": 0.11, "C1": 0.0, "C2": 0.01, "C3": 1.41, "C4": 1.45, "C5": 0.0, "C6": -0.03, "C7": 1.7, "C8": 1.74, "C9": -0.01, "C10": 0.02}, "mean_basin_volumes_Å3": {"N": 11.5, "H": 2.7, "Cu": 15.0, "C": 7.6, "O": 16.6}}, "ground_state": {"method": "r²SCAN+rVV10", "program": "our DFT code", "energy_above_hull_meV_per_atom": 172, "magnetic_order": "none"}, "notes_on_the_results": {"notes": ["The remaining notes are on the crystal's structure and ground state.", "Its volume ends 7% smaller than in the measured structure from which it began. The calculation leaves out thermal and zero-point expansion."]}, "run_times": {"this_property": ["Our DFT code, r²SCAN+rVV10 single point with Bader charges (60 atoms, 72 k-points): 73 s on 16 vCPUs (Intel Xeon)."]}}